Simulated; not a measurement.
{"formula": "BaLa2In2S7", "space_group": "Pbam", "property": "Seebeck coefficient against doping and temperature", "of": {"carriers": "electrons"}, "method": {"name": "Boltzmann equation at a constant relaxation time, on HSE06's bands with spin–orbit coupling, as our own script fitted them to its levels and r²SCAN's", "program": "The DFT code and BoltzTraP2 26.3.1", "known_error": "In our only tests with gaps over 1 eV in r²SCAN, on three oxides and TiCoSb, whose gaps reach 2.2 eV, it fell short of all 14 measured coefficients, typically by a third. Our checks add no k-points between the lines that a note describes, so a value can occasionally be off by several times what they show, above all where many bands cross near an edge, as in a supercell."}, "notes": ["Each mass is that of one parabolic band with as many electrons and the same conductivity or Seebeck coefficient.", "The values without an axis are for grains of all orientations side by side.", "While one sign of carrier conducts, the coefficient depends on how the relaxation time changes with energy, and not on its length. The second set of values has scattering in proportion to the density of states, which in doped crystals missed measurements by more, nearly always falling short, and sometimes had the wrong sign.", "Doping only moves the Fermi level in the static crystal's bands, which is crude at 10²¹ per cm³. Phonon drag and polarons are left out, and whether the crystal can be so doped or so heated isn't calculated.", "The remaining notes are on the crystal's structure and ground state.", "The gap in r²SCAN is typically 20 to 30% too narrow, by our tests."], "caution": "Some of these results are doubtful; see the notes after them.", "structure": {"cell": {"a": 11.678, "b": 12.505, "c": 4.09}, "sites": [["Ba", "2a", 0, 0, 0], ["La", "4g", 0.1195, 0.3551, 0], ["In", "4h", 0.2087, 0.6212, 0.5], ["S", "2d", 0, 0.5, 0.5], ["S", "4g", 0.1402, 0.7141, 0], ["S", "4h", 0.0861, 0.1944, 0.5], ["S", "4h", 0.2136, 0.9373, 0.5]], "relaxed_in": "r²SCAN", "starting_structure": "a calculated one from the Open Quantum Materials Database"}, "values": {"net_doping_per_cm3": [1e+18, 1e+19, 1e+20, 1e+21], "seebeck_coefficient_microvolt_per_K": {"300 K": [-328, -147, -52, null], "600 K": [-426, -236, -104, null], "900 K": [-497, -304, -148, null]}, "seebeck_coefficient_with_scattering_by_density_of_states_microvolt_per_K": {"300 K": [-282, -105, -5, null], "600 K": [-364, -174, -33, null], "900 K": [-418, -224, -65, null]}, "seebeck_coefficient_by_axis_microvolt_per_K": {"a": {"300 K": [-328, -146, -51, null], "600 K": [-424, -234, -100, null], "900 K": [-490, -297, -137, null]}, "b": {"300 K": [-331, -150, -52, null], "600 K": [-430, -240, -103, null], "900 K": [-499, -306, -148, null]}, "c": {"300 K": [-327, -146, -52, null], "600 K": [-425, -235, -106, null], "900 K": [-499, -306, -156, null]}}, "conductivity_over_relaxation_time_1e18_per_ohm_m_s": {"300 K": [0.098, 0.95, 7.6, null], "600 K": [0.09, 0.87, 7.5, null], "900 K": [0.082, 0.8, 7.2, null]}, "conductivity_over_relaxation_time_by_axis_1e18_per_ohm_m_s": {"a": {"300 K": [0.081, 0.78, 6.1, null], "600 K": [0.073, 0.71, 5.9, null], "900 K": [0.066, 0.64, 5.6, null]}, "b": {"300 K": [0.097, 0.95, 8.2, null], "600 K": [0.091, 0.89, 7.9, null], "900 K": [0.084, 0.83, 7.5, null]}, "c": {"300 K": [0.12, 1.1, 8.7, null], "600 K": [0.1, 1.0, 8.6, null], "900 K": [0.096, 0.94, 8.4, null]}}, "fermi_level_above_the_conduction_band_bottom_eV": {"300 K": [-0.03, 0.05, 0.24, null], "600 K": [-0.12, 0.01, 0.22, null], "900 K": [-0.24, -0.06, 0.19, null]}, "conductivity_mass_in_electron_masses": {"300 K": [0.29, 0.3, 0.37, null], "600 K": [0.31, 0.32, 0.38, null], "900 K": [0.34, 0.35, 0.39, null]}, "seebeck_mass_in_electron_masses": {"300 K": [0.28, 0.28, 0.38, null], "600 K": [0.3, 0.3, 0.4, null], "900 K": [0.34, 0.35, 0.43, null]}, "highest_power_factor_over_relaxation_time_1e10_W_per_m_K2_s": {"300 K": 2.7, "600 K": 9.6, "900 K": 18}, "doping_at_that_power_factor_per_cm3": {"300 K": 3e+20, "600 K": 3e+20, "900 K": 3e+20}, "seebeck_coefficient_at_that_power_factor_microvolt_per_K": {"300 K": -38, "600 K": -74, "900 K": -104}, "with_a_coefficient_of_at_least_100_microvolt_per_K": {"highest_power_factor_over_relaxation_time_1e10_W_per_m_K2_s": {"300 K": 2.1, "600 K": 8.2}, "doping_at_that_power_factor_per_cm3": {"300 K": 1e+19, "600 K": 1e+20}, "seebeck_coefficient_at_that_power_factor_microvolt_per_K": {"300 K": -137, "600 K": -101}}, "gap_of_these_bands_eV": 2.23}, "ground_state": {"method": "r²SCAN", "program": "dft", "energy_above_hull_meV_per_atom": 0, "magnetic_order": "none"}, "notes_on_the_results": {"notes": ["The bands are r²SCAN's, corrected by a fit to HSE06's own levels at 34 k-points. Near the edges the fit misses a point that is left out of it by about 3 meV, on average.", "The bands have a gap of 2.23 eV, against a gap of 1.76 eV in r²SCAN with spin–orbit coupling. HSE06 places f bands only roughly, so these results would be unreliable if the narrow f bands of La lay near a band edge, which this calculation doesn't tell.", "The sums count the calculated bands' states within 1.2 eV of the band edges, with BoltzTraP2's limit on the Fermi function's argument (fd._FD_XMAX) set to 60. For the second set, our script finds the mean squared velocity at each energy in bins of 0.005 meV, on up to eight randomly shifted k-meshes.", "BoltzTraP2 interpolated the bands from 266 k-points that symmetry leaves distinct, and misses further points near the edges by about 4 meV. The crystal's lattice planes lie up to 12.5 Å apart, so each k-point near a band edge was put on a line of 12 across the zone, at right angles to those planes. As a check, the sums were repeated with lines of half as many, and with a Fourier series that is smoother from one line to the next, each time with other random shifts. That changes the given tables of Seebeck coefficients and conductivities by 3% or less, with a coefficient's size taken as at least 86 μV/K and at most 500.", "A null Seebeck coefficient at one doping is where the Fermi level would lie over 0.5 eV beyond the gap, which wasn't calculated.", "The highest power factor is sought among the dopings of 10¹⁷ to 10²¹ per cm³ that give the coefficient the carriers' own sign, and leave the Fermi level within 0.5 eV of the gap. At 300 and 600 K its coefficient is under 100 μV/K in size, so the carriers' own conduction of heat would leave a poor thermoelectric."]}, "run_times": {"this_property": ["r²SCAN+SOC single point with band energies, 6 runs (24 atoms, 20 k-points): from 42 s (bands at 7 k-points) to 85 s (bands at 37 k-points) on 16 vCPUs (Intel Xeon), summing to 6.0 min.", "Gaussian-process model of a hybrid's correction to the bands, 3 runs: 1 s each on 4 vCPUs (Intel Xeon), summing to 3 s.", "HSE06+SOC single point with band energies, 3 runs (24 atoms, 6 k-points, light settings): from 2.1 min (bands at 9 k-points) to 4.3 min (bands at 12 k-points) on 32 vCPUs, summing to 9.7 min.", "r²SCAN+SOC single point with band energies, 3 runs (24 atoms, 20 k-points): from 85 s to 3.5 min (both of those: bands at 56 k-points) on 16 vCPUs (Intel Xeon), summing to 6.7 min.", "BoltzTraP2, band interpolation and Boltzmann transport, 3 runs (24 atoms, 20 bands): from 12 s (266 irreducible k-points) to 15 s (179 irreducible k-points) on 4 vCPUs (AMD EPYC), summing to 42 s.", "Together these used 8.6 vCPU-hours."]}}